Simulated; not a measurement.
{"formula": "YSiO2N", "space_group": "C2/c", "property": "point defect", "of": {"defect": "Mg on Y's site", "site": ["Y", "4e", 0, 0.0084, 0.25]}, "method": {"name": "r²SCAN supercell at one k-point, searched from several starting structures in PBEsol, corrected for its size, and set against HSE06's band edges", "program": "VASP 6.6.1, with our DFT code for the band edges and the permittivity, and pydefect 0.10.1 for the correction", "known_error": "Twenty-four acceptors' levels were 0.26 eV from measured ones on average, and mostly too deep, and localised holes were up to 0.8 eV too deep; formation energies were 0.5 eV off for Schottky and Frenkel pairs, nearly all in halides, and a like calculation of neutral oxygen vacancies was 0.8 eV off."}, "notes": ["The remaining notes are on the crystal's structure and ground state.", "The gap in r²SCAN is typically 20 to 30% too narrow, by our tests."], "caution": "Some of these results are doubtful; see the notes after them.", "values": {"host_band_gap_eV": 5.77, "stable_charges": [0, -1], "further_charges_may_be_stable": true, "transition_levels": [{"charges": "0/-1", "above_valence_band_eV": 1.53, "below_conduction_band_eV": 4.24, "kind": "hole localised at the defect"}], "formation_energy_with_fermi_level_at_valence_band_top_eV": {"0": 2.83, "-1": 4.35}, "formation_energy_with_fermi_level_in_mid_gap_eV": 1.47, "growth_for_these_energies": {"favours_the_defect": "most", "chemical_potentials_from_elements_at_0_K_eV": {"Mg": -1.82, "Y": -3.5}, "in_equilibrium_with": ["N₂ gas at 1000 K and 1 bar", "solid Si₃N₄ from the Materials Project", "solid Y₂SiO₅ from the Materials Project", "solid MgO from the Materials Project"]}, "unpaired_electrons": {"0": 1, "-1": 0}, "capture_of_a_carrier": {"charge_before": 0, "captures": "electron", "zero_phonon_line_eV": 4.24, "relaxation_energy_eV": 1.48, "mean_phonon_energy_meV": 72, "huang_rhys_factor": null, "classical_barrier_to_nonradiative_capture_eV": 1.3, "emission_peak_if_radiative_eV": 2.77, "emission_width_at_300_K_eV": 0.82}}, "structure": {"cell": {"a": 7.03, "b": 12.197, "c": 18.19, "beta": 90.86}, "sites": [["Y", "4a", 0, 0, 0], ["Y", "4e", 0, 0.0084, 0.25], ["Y", "4e", 0, 0.3186, 0.25], ["Y", "4e", 0, 0.6551, 0.25], ["Y", "8f", 0.0196, 0.3344, 0.5006], ["Si", "8f", 0.0798, 0.1722, 0.6288], ["Si", "8f", 0.205, 0.2106, 0.1211], ["Si", "8f", 0.2161, 0.4562, 0.125], ["O", "8f", 0.1383, 0.1535, 0.1982], ["O", "8f", 0.1435, 0.1555, 0.042], ["O", "8f", 0.1641, 0.4841, 0.7028], ["O", "8f", 0.1663, 0.483, 0.5465], ["O", "8f", 0.1942, 0.1769, 0.708], ["O", "8f", 0.1966, 0.175, 0.5516], ["N", "8f", 0.0421, 0.0524, 0.8732], ["N", "8f", 0.0538, 0.2888, 0.8746], ["N", "8f", 0.0966, 0.3355, 0.123]], "relaxed_in": "r²SCAN", "starting_structure": "a measured one from the Crystallography Open Database"}, "ground_state": {"method": "r²SCAN", "program": "our DFT code", "energy_above_hull_meV_per_atom": 0, "magnetic_order": "none"}, "notes_on_the_results": {"notes": ["By its imaginary polar vibration the perfect crystal would distort at 0 K, and these numbers are for the undistorted form.", "Charges from +1 to −1 were calculated, in a supercell of 180 atoms whose images lie 12.2 Å apart. There, at one mean-value k-point, away from Γ, VASP relaxed ten defect structures with PBEsol, and then, with r²SCAN, the best at each charge that the defect held. A relaxation stops, often at its first step in the second functional, once it is predicted to gain under 4 meV more in the first or 8 meV in the second, and that gain is counted. One that runs out of steps may have up to 50 meV left. The size correction (after Kumagai and Oba) uses a static permittivity taken as 11 to 32 by axis. In our DFT code's perturbation theory with r²SCAN a polar vibration is imaginary, at 31i cm⁻¹, so the crystal has no static permittivity of its own, and that vibration is taken as real and very soft. Of three sites it is on the one that is lowest at a charge of −1, by 0.06 and 0.19 eV in PBEsol. Its other charges were started only there, and on another site its levels may differ. Of the five sites that Y has, only three were calculated.", "Aligned by the mean electrostatic potential, HSE06's valence-band top lies 0.67 eV below r²SCAN's, and its conduction-band bottom 0.31 eV above r²SCAN's, whose gap is 4.80 eV with the supercell's settings. Unless it is said below, a deep level stays put while those edges move, so its depth changes by that edge's shift.", "At the level (0/−1) the hole is localised on a single N (one with 1 Mg, 2 Si and 1 Y neighbours). Its energy is taken from the orbital that it empties, in the distorted cell with that orbital filled, since r²SCAN would spread it out, and moves with the valence-band top from r²SCAN to HSE06. It isn't known whether the defect can turn positive, since no starting structure put a second hole into the first one's distortion.", "At a charge of −1, it has 2 O at 2.04 Å and 2 N at 2.22 Å, where Y had 4 O at 2.24 to 2.50 Å and 2 N at 2.37 Å (of which 2 O are now 2.72 to 2.79 Å away). At a charge of 0 the defect has the localised hole. 70% of its orbital is on one N. The N's 2 bonds to Si, of 1.70 Å, lengthen by 0.05 Å, its bond to Mg, of 2.22 Å, shortens by 0.03 Å, and its bond to Y, of 2.53 Å, lengthens by 0.65 Å. The N moves 0.42 Å relative to those neighbours.", "At a charge of 0 the defect can capture an electron from the conduction-band bottom, which frees 4.24 eV. The atoms then move, by 5.5 amu^½ Å in mass-weighted distance, and give 1.48 eV to phonons, so the emission peaks at 2.77 eV. Of that relaxation, 0.36 eV is the correction for the cell's size, mostly for the ions' polarisation beyond it. The motion and its forces are only those within the cell. By the forces that set off that motion, the phonons' mean energy is 72 meV, and so the Huang–Rhys factor is 20. That makes the band 0.77 eV wide at half its height in the cold, and 0.82 eV at 300 K. The two states' parabolas cross 1.3 eV up, which is the classical barrier to capture without light. Any error in HSE06's gap passes into these energies. Stiff modes rule the phonons' mean energy, and far softer ones the atoms' motion, so that Huang–Rhys factor can't be trusted. The electron is taken from its band's edge, though by this method it first traps itself in this crystal, by 0.35 eV, which would lower the zero-phonon line by as much. In our tests in GaN, this method's emission peaks were 0.15 to 0.9 eV too low.", "By this method a hole also traps itself in the perfect crystal, by 0.83 eV, so no more than the rest of its depth binds it to the defect.", "N₂ and O₂ are taken as no richer than at 1000 K and 1 bar, and all else is at 0 K. With the Fermi level less than 1.42 eV below the conduction-band bottom its energy is below zero, so it would form until it had pushed the Fermi level back.", "Only the nearest neighbours are listed, so longer bonds may be left out. HSE06 often makes so wide a gap too narrow, by a few tenths of an eV or, in the widest, by over 2 eV, so levels may lie further from one edge or both than is given, and one just inside the true gap may be missed. The edges' error also passes into the formation energies of charged states, and of those with a shallow or localised carrier."]}, "run_times": {"this_property": ["Our DFT code, r²SCAN single point (60 atoms, 12 k-points): 6 s on 16 vCPUs (AMD EPYC).", "Our DFT code, HSE06 single point with band energies (60 atoms, 9 k-points, bands at 4 k-points): 9.0 min on 16 vCPUs (AMD EPYC).", "Our DFT code, r²SCAN single point with band energies (60 atoms, 30 k-points, bands at 4 k-points): 13 s on 16 vCPUs (AMD EPYC).", "Our DFT code, r²SCAN DFPT Γ-point phonons, permittivity and Born charges with their ground state (60 atoms, 12 k-points, further k-points of its own for the field's response): 3.6 min on 16 vCPUs (AMD EPYC).", "pydefect, finite-size charge corrections, 20 runs: 2 to 4 s each on 4 vCPUs, summing to 57 s.", "Its runs, timed or not, include those on the perfect crystal, and any on an element, but not those behind its hull of competing phases."]}}